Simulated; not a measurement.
{"formula": "Ba3Sr5Cu4Co4O24", "space_group": "Cm", "property": "band gap", "method": {"name": "HSE06, without phonons or spin–orbit coupling", "program": "dft", "known_error": "In our tests HSE06 left no gap in two magnets that are measured to have one of about 1 eV or more."}, "notes": ["The calculation keeps the crystal's symmetry, so it could miss a gap that needs orbitals or charges to order, or atoms to pair.", "The remaining notes are on the crystal's structure and ground state.", "r²SCAN+U can choose the wrong magnetic order, or give one to a crystal that really has none."], "caution": "Some of these results are doubtful; see the notes after them.", "values": {"band_gap_eV": 0.0, "sizes_of_the_largest_moments_within_atomic_spheres_μB": {"Co": 2.79, "Cu": 0.78, "O": 0.3}}, "structure": {"cell": {"a": 11.027, "b": 11.028, "c": 7.742, "beta": 89.98}, "sites": [["Ba", "2a", 0, 0, 0], ["Ba", "4b", 0.2484, 0.2485, 0.9998], ["Sr", "2a", 0.0031, 0, 0.4943], ["Sr", "2a", 0.4954, 0, 0.0011], ["Sr", "2a", 0.4936, 0, 0.4932], ["Sr", "4b", 0.2486, 0.2445, 0.4936], ["Cu", "2a", 0.2485, 0, 0.2485], ["Cu", "2a", 0.2489, 0, 0.7457], ["Cu", "4b", 0.4978, 0.25, 0.2505], ["Co", "2a", 0.7467, 0, 0.2463], ["Co", "2a", 0.7465, 0, 0.7219], ["Co", "4b", 0.4978, 0.2497, 0.7445], ["O", "2a", 0.2502, 0, 0.4957], ["O", "2a", 0.2548, 0, 0.9988], ["O", "2a", 0.7473, 0, 0.0243], ["O", "2a", 0.744, 0, 0.4804], ["O", "4b", 0.1174, 0.3755, 0.2546], ["O", "4b", 0.1238, 0.1256, 0.2594], ["O", "4b", 0.1253, 0.1235, 0.7373], ["O", "4b", 0.13, 0.3842, 0.7477], ["O", "4b", 0.3659, 0.3821, 0.7353], ["O", "4b", 0.3748, 0.3717, 0.2637], ["O", "4b", 0.375, 0.1202, 0.7407], ["O", "4b", 0.3758, 0.1222, 0.2549], ["O", "4b", 0.4975, 0.247, 0.9815], ["O", "4b", 0.4999, 0.2474, 0.5111]], "relaxed_in": "r²SCAN+U (U = 2.3 eV on Co)", "starting_structure": "a calculated one from the Materials Project"}, "ground_state": {"method": "r²SCAN+U", "program": "dft", "energy_above_hull_meV_per_atom": 138, "band_gap_eV": 0.0, "magnetic_order": "ferrimagnetic"}, "notes_on_the_results": {"notes": ["Those differ slightly, which adds to the error of any difference between the runs, and can by itself fail a check.", "Neither spin has a gap at the Fermi level in HSE06.", "HSE06's run for the gap ends with other moments than the ground state's: the net moment per formula unit goes from 1.19 to 0.00 μB and the moment on one Cu goes from 0.02 to 0.47 μB.", "The remaining notes are on the crystal's structure and ground state.", "In its magnetic order, a distortion shifts atoms by up to 0.02 Å, which is averaged out in the structure that is given.", "The crystal comes out as a metal with its U, which suits insulators: a U favours moments, and an order of charges or orbitals that would open a gap can be missed."]}, "run_times": {"this_property": ["HSE06 single point with band energies, 2 runs (80 atoms, 6 k-points, bands at 3 k-points, spin-polarised): 9.1 to 12 min each on 32 vCPUs (Intel Xeon).", "PBEsol+U single point, 3 runs (80 atoms, 4 k-points, spin-polarised): 92 s to 3.0 min each on 4 vCPUs (Intel Xeon), summing to 7.1 min.", "PBEsol+U search for the lowest filling of the orbitals (80 atoms, 4 k-points, spin-polarised, light settings): 8.3 min on 16 vCPUs (Intel Xeon).", "PBEsol+U single point, 2 runs (80 atoms, 4 k-points, spin-polarised): 3.6 to 3.9 min each on 16 vCPUs (Intel Xeon).", "Together these used 16 vCPU-hours."]}}